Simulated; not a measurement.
{"formula": "Bi2O3", "space_group": "R-3c", "property": "relaxed structure and formation energy", "method": {"name": "r²SCAN", "program": "dft", "known_error": "On oxides and halides in our tests, it missed measured formation enthalpies by 0.07 eV per atom and volumes by 1% on average. Its competing phases and elements may have used any of our builds. Put on one zero, their energies agreed within 0.13 meV per atom in nine of ten, but about one magnetic run in fifty ended in another state."}, "notes": ["A learned potential took the relaxation's first steps, and DFT finished it. No distortion of lower symmetry was looked for, except any that an order of spins or orbitals brings, so the crystal may be unstable against one.", "The values with spin–orbit coupling rest on a further run, with no atom moved. All the others leave it out. In our tests on four compounds of Pb, formation energies lay 0.12 eV per atom below measured enthalpies on average without the coupling, and 0.03 below with it.", "The hull is built from a list of measured and predicted phases of these elements, in the same method. Most of those were relaxed by a learned potential and then loosely by DFT, which in a few left the potential's cell as it was.", "Without spin–orbit coupling, which lowers free atoms of Tl, Pb, Bi and Po, the cohesive energy is too high.", "The formation energy is relative to rhombohedral Bi and O₂ molecules.", "With spin–orbit coupling a gap in r²SCAN is usually too narrow, so it needn't be nearer the real one than the gap without."], "caution": "Some of these results are doubtful; see the notes after them.", "values": {"formation_energy_eV_per_atom": -1.24, "energy_above_hull_meV_per_atom": 44, "cohesive_energy_eV_per_atom": 3.86, "band_gap_eV": 2.6, "gap_is_direct": false, "least_direct_gap_eV": 3.09, "density_g_per_cm3": 9.58, "volume_Å3_per_atom": 16.16, "magnetic_order": "none", "formation_energy_with_spin_orbit_eV_per_atom": -1.062, "band_gap_with_spin_orbit_eV": 2.32, "least_direct_gap_with_spin_orbit_eV": 2.75, "dimensions_of_bonding": 3, "is_polar": false, "nearest_neighbours_Å": {"Bi–O": 2.24}, "neighbours": {"Bi": "6 O (3 at 2.24 and 3 at 2.54 Å)", "O": "4 Bi (2 at 2.24 and 2 at 2.54 Å, the nearest two 90° apart)"}, "shortest_distances_of_other_pairs_Å": {"Bi–Bi": 3.17}, "lowest_mixture_of_other_formulas": [{"formula": "Bi25O38", "space_group": "P1", "share_of_atoms": 0.995, "formation_energy_eV_per_atom": -1.247, "structure_is_from": "the Materials Project"}, {"formula": "Bi", "share_of_atoms": 0.005}], "energy_above_that_mixture_meV_per_atom": 0}, "measured": ["Measured on Bi2O3 (cubic): band gap 2.9 eV (300 K, approximate).", "Measured on Bi2O3 (β, tetragonal, P-421c): band gap 2.58 eV.", "Measured on Bi2O3 (phase not stated): band gap 2.8 eV (n-type).", "Measured on Bi2O3 (P21/c): band gap 2.8 eV (approximate).", "Measured on Bi2O3 (P21/c): cohesive energy 3.61 eV per atom (heats of formation).", "Measured on Bi2O3 (P21/c): cohesive energy 1735.6 kJ/mol (298 K, standard enthalpy of atomisation).", "Measured on Bi2O3 (phase not stated): density 9.044 g/cm³ (from fused basic nitrate).", "Measured on Bi2O3 (α (bismite), P21/c): density 9.371 g/cm³ (298 K, X-ray density).", "Measured on Bi2O3 (bismite, P21/c): density 9 g/cm³.", "Measured on Bi2O3 (P21/c): formation enthalpy -573.9 kJ/mol.", "Measured on Bi2O3 (monoclinic, P21/c): formation enthalpy -574 kJ/mol (298 K).", "Measured on Bi2O3 (P-421c): volume 16.91 Å³/atom (diffraction).", "Measured on Bi2O3 (P-421c): volume 16.88 Å³/atom (diffraction)."], "structure": {"cell": {"a": 6.368, "c": 13.802}, "sites": [["Bi", "12c", 0, 0, 0.1352], ["O", "18e", 0.2495, 0, 0.25]], "relaxed_in": "r²SCAN", "before_relaxation": {"source": "a calculated one from the Alexandria database", "space_group": "R-3c", "cell": {"a": 6.359, "c": 14.387}, "sites": [["Bi", "12c", 0, 0, 0.1378], ["O", "18e", 0.2565, 0, 0.25]]}}, "notes_on_the_results": {"notes": ["In a separate calculation of its elastic constants at 0 K, a strain lowered the structure's energy, so it came out mechanically unstable. These values are for it undistorted.", "Through its 6 O, Bi shares a face with 1 Bi, edges with 3 Bi, and corners with 9 Bi (Bi–O–Bi 102 to 130°).", "The crystal lies 44 meV per atom above another structure of this formula, a measured one (COD 1526458) in space group P2_1/c. That structure has a formation energy of −1.284 eV per atom and 16.7 Å³ per atom, and is listed with 20 atoms in its primitive cell. On its own mesh of k-points, that structure's gap is 2.8 eV in r²SCAN.", "No moments survive from a start with parallel spins.", "The band gap is indirect, from Γ to a point near k = (0, 0.57, 0.43). The least direct gap lies at a point near k = (0, 0.52, 0.62). Here k is in the reciprocal axes of the conventional cell.", "Without spin–orbit coupling, a wide gap in r²SCAN of an oxide of Bi is typically within about 10% of the measured edge of absorption."]}, "run_times": {"relaxation_and_ground_state": ["The learned potential PET-MAD, first guess at the structure, which DFT may not use (10 atoms): 14 s on 4 vCPUs (AMD EPYC).", "r²SCAN single point, 3 runs (10 atoms): from 5 s (50 k-points) to 9 s (7×7×7 k-mesh) on 4 vCPUs (AMD EPYC), summing to 22 s.", "r²SCAN relaxation (10 atoms, 4×4×4 k-mesh, 6 steps): 11 s on 4 vCPUs (AMD EPYC).", "r²SCAN single point with band energies, 3 runs (10 atoms, 4×4×4 k-mesh): from 6 s (bands at 15 k-points) to 11 s (bands at 61 k-points) on 4 vCPUs (AMD EPYC), summing to 25 s.", "r²SCAN+SOC single point with band energies (10 atoms, 50 k-points, bands at 12 k-points): 14 s on 4 vCPUs (AMD EPYC).", "r²SCAN+SOC single point with band energies (10 atoms, 50 k-points, with a search for the band edges over many further k-points): 8 s on 16 vCPUs (AMD EPYC).", "Together these used 7.9 vCPU-minutes."]}}